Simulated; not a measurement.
{"series": "A radical breaks one of a surface atom's bonds (the etchant: F; the surface: Si₀.₅Ge₀.₅(100)-(2×1), with one F on each dimer atom; the site: 5; the atom's end groups at first: F; the atom that the radical attacks: the reacting one; the kind of bond: one to the solid; the earlier steps' gas: F₂)", "what_changes": "the number of earlier steps on that atom, and where an atom has unlike bonds the one that breaks", "about": "These values are gathered from the members' own records, and the series may have further members that aren't given here. A pair of members is compared in the methods that have both. The methods disagree on it if two put it in opposite orders, each by more than any stated margin, and it's otherwise too close to tell if one is within that margin. Signs are counted likewise. A percentage is null where the mean size is within the margin. Agreement between methods doesn't show that they're right.", "quantities": [{"quantity": "the reaction energy, in eV", "methods_and_checks": [{"for": ["0, (*Ge)(*Si)(*SiF)GeF, bond to *Ge (a back bond)", "2, (*Si)GeF₃, bond to *Si (a back bond)"], "about": "Plane-wave PAW DFT on slabs in the DFT code, with no zero-point terms. A learned potential proposed the structures, r²SCAN+rVV10 converged them, and any other method is a single point on those. For five abstractions of H from silanes and germane by H or Br atoms in the gas, whose measured activation energies are 0.03 to 0.22 eV, r²SCAN+rVV10 and HSE06-D3(BJ) gave no barrier, and CCSD(T) on r²SCAN+rVV10's paths was 67% too low, so all missed our mark. The highest step of one atom's removal didn't predict the measured activation energies of eight whole etches of Si and SiO₂, and missed our mark. Three of those, all by halogens or their atoms, had a stage for which no path to a stable product was found, and the other five were off by 0.8 eV on average (about 80%). RPBE has no dispersion term, so can put a state that dispersion binds, as it does a large adsorbed molecule, far too high. The methods' agreement is therefore also counted without it."}, {"for": ["0, (*Ge)(*Si)(*SiF)GeF, bond to *SiF (a dimer bond)"], "about": "Plane-wave PAW DFT on slabs in the DFT code, with no zero-point terms. A learned potential proposed the structures, r²SCAN+rVV10 converged them, and any other method is a single point on those. For five abstractions of H from silanes and germane by H or Br atoms in the gas, whose measured activation energies are 0.03 to 0.22 eV, r²SCAN+rVV10 and HSE06-D3(BJ) gave no barrier, and CCSD(T) on r²SCAN+rVV10's paths was 67% too low, so all missed our mark. The highest step of one atom's removal didn't predict the measured activation energies of eight whole etches of Si and SiO₂, and missed our mark. Three of those, all by halogens or their atoms, had a stage for which no path to a stable product was found, and the other five were off by 0.8 eV on average (about 80%). RPBE has no dispersion term, so can put a state that dispersion binds, as it does a large adsorbed molecule, far too high. The methods' agreement is therefore also counted without it. A value “on a cluster” is a hybrid's on the slab, corrected to the named method on a cluster that is cut from it, and so isn't independent of that hybrid's."}], "members": [{"member": "0, (*Ge)(*Si)(*SiF)GeF, bond to *Ge (a back bond)", "note": "Its own record lists a doubt.", "r²SCAN+rVV10": -3.05, "HSE06-D3(BJ)": -2.71, "rev-vdW-DF2": -3.29, "RPBE": -2.78}, {"member": "0, (*Ge)(*Si)(*SiF)GeF, bond to *SiF (a dimer bond)", "note": "Its own record lists a doubt. One of its states has partly filled levels, and so no true spin state. ", "r²SCAN+rVV10": -3.28, "HSE06-D3(BJ)": -3.05, "rev-vdW-DF2": -3.38, "RPBE": -2.85, "ωB97M-V on a cluster": -3.11}, {"member": "2, (*Si)GeF₃, bond to *Si (a back bond)", "note": "Its own record lists a doubt. A search for the etchant's first reaction there has a record of its own. Earlier steps left its group in a pit, and the value includes the relief of any strain there.", "r²SCAN+rVV10": -2.61, "HSE06-D3(BJ)": -2.64, "rev-vdW-DF2": -2.95, "RPBE": -3.7}], "agreement": {"margin": 0.03, "all methods but RPBE and ωB97M-V on a cluster": {"on_each_member's_sign": {"agree": 3, "disagree": 0}, "on_each_pair's_order": {"agree": 3, "disagree": 0}}, "all methods": {"on_each_member's_sign": {"agree": 3, "disagree": 0}, "on_each_pair's_order": {"agree": 1, "disagree": 2}}, "HSE06-D3(BJ) against r²SCAN+rVV10": {"on_each_member's_sign": {"agree": 3, "disagree": 0}, "on_each_pair's_order": {"agree": 3, "disagree": 0}, "mean_difference": 0.18, "mean_absolute_difference_as_percent_of_the_mean_size": 6.7, "mean_absolute_difference_in_changes_between_members_as_percent_of_their_mean_size": 55.2}, "rev-vdW-DF2 against r²SCAN+rVV10": {"on_each_member's_sign": {"agree": 3, "disagree": 0}, "on_each_pair's_order": {"agree": 3, "disagree": 0}, "mean_difference": -0.227, "mean_absolute_difference_as_percent_of_the_mean_size": 7.6, "mean_absolute_difference_in_changes_between_members_as_percent_of_their_mean_size": 35.8}, "RPBE against r²SCAN+rVV10": {"on_each_member's_sign": {"agree": 3, "disagree": 0}, "on_each_pair's_order": {"agree": 1, "disagree": 2}, "mean_difference": -0.13, "mean_absolute_difference_as_percent_of_the_mean_size": 20.0, "mean_absolute_difference_in_changes_between_members_as_percent_of_their_mean_size": 226.9}}}]}